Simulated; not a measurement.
{"formula": "LaAuZn2Al", "space_group": "Imm2", "property": "electric field gradients and quadrupole couplings", "method": {"name": "r²SCAN", "program": "dft", "known_error": "These runs use's own PAW data, which differ from the ground state's."}, "notes": ["The gradients are for atoms at rest. Vzz is the tensor's principal value of largest size. A coupling is the size of eQVzz/h, for the isotope's tabulated quadrupole moment Q (Stone, IAEA, INDC(NDS)-0833, 2021). A site's number counts its element's sites in the structure's order.", "Spin–orbit coupling is left out, which can move the gradients at and beside Au. In our tests it moved some heavy elements' by next to nothing, and Bi's in Bi₂Se₃ by over half."], "caution": "Some of these results are doubtful; see the notes after them.", "structure": {"cell": {"a": 4.296, "b": 4.313, "c": 10.937}, "sites": [["La", "2a", 0, 0, 0], ["Au", "2a", 0, 0, 0.378], ["Zn", "2a", 0, 0, 0.6146], ["Zn", "2b", 0, 0.5, 0.2399], ["Al", "2b", 0, 0.5, 0.7462]], "relaxed_in": "r²SCAN", "starting_structure": "a calculated one from the Alexandria database"}, "values": {"sites": {"La": {"Vzz_1e21_V_per_m2": 8.33, "asymmetry": 0.17, "isotope": "139La", "quadrupole_coupling_size_MHz": 41.5, "highest_NQR_line_MHz": 8.87}, "Au": {"Vzz_1e21_V_per_m2": 7.27, "asymmetry": 0.35, "Vzz_axis": "along b", "isotope": "197Au", "quadrupole_coupling_size_MHz": 96.1, "highest_NQR_line_MHz": 49.0}, "Zn1": {"Vzz_1e21_V_per_m2": -0.74, "asymmetry": 0.3, "isotope": "67Zn", "quadrupole_coupling_size_MHz": 2.19, "highest_NQR_line_MHz": 0.647}, "Zn2": {"Vzz_1e21_V_per_m2": -1.35, "asymmetry": 0.42, "isotope": "67Zn", "quadrupole_coupling_size_MHz": 3.97, "highest_NQR_line_MHz": 1.15}, "Al": {"Vzz_1e21_V_per_m2": -1.41, "asymmetry": 0.46, "isotope": "27Al", "quadrupole_coupling_size_MHz": 4.98, "highest_NQR_line_MHz": 1.44}}}, "ground_state": {"method": "r²SCAN", "program": "dft", "energy_above_hull_meV_per_atom": 28, "magnetic_order": "none"}, "notes_on_the_results": {"notes": ["By Löwdin's projections in the DFT code, Au's d orbitals hold 9.62 electrons, and dxy + dx²−y² − (dxz + dyz)/2 − dz² is −0.02, with z along the axis of Vzz. These counts move charge from anions to cations, so they compare only between sites with like neighbours, and to about 0.03 electron. A positive imbalance makes Vzz more positive, but uneven p orbitals, which aren't counted, often outweigh it.", "The gradient at Au is less sure than the known error says. Those of linear gold(I) were 11 to 38% too small, and those of square-planar gold(III) up to 1.9 mm/s off, most of all where the measured one is near zero.", "At La, Zn1, Zn2 and Al, a coarser mesh of k-points may change the gradient by up to a quarter, or by 0.04 × 10²¹ V/m² where it is small."]}, "run_times": {"this_property": ["r²SCAN single point with electric field gradients (5 atoms, 3,840 k-points): 3.0 min on 4 vCPUs (Intel Xeon).", "r²SCAN single point with electric field gradients on a coarser k-mesh as a check (5 atoms, 1,944 k-points): 60 s on 4 vCPUs (Intel Xeon).", "r²SCAN single point (5 atoms, 864 k-points): 25 s on 4 vCPUs (AMD EPYC).", "Together these used 18 vCPU-minutes."]}}